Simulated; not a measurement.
{"formula": "CuAuIn2Te4", "space_group": "I-4", "property": "lattice thermal conductivity", "of": {"temperature_K": 300}, "method": {"name": "the phonons' Boltzmann equation with three-phonon, four-phonon and isotope scattering but none by electrons, and wave-like tunnelling between branches, on forces from r²SCAN+rVV10", "program": "The DFT code, phono3py 4.13 and FourPhonon 1.3, with our own scripts for the force constants", "known_error": "In our test of r²SCAN near 300 K on 7 crystals with such strongly damped phonons, it was typically a factor of 1.4 from the measured value, and mostly too low. None of those was a metal or a magnet, or held hydrogen."}, "notes": ["Cu and Au are ordered here on sites with like surroundings, over which a real sample may mix them at random. The conductivity is the ordered model's. Scattering by disorder is left out, so the disordered alloy's may be several times lower, above all where it mixes unlike masses.", "The conductivity is a mean over directions, for the perfect lattice as it is at 0 K, whether or not that survives to this temperature.", "The force constants were fitted to the forces in 178 randomly displaced supercells, without the long-range forces of Born charges, which need a gap.", "The strongest bonds set the cubic forces' share, which says little of a loosely held atom.", "The carriers' medians are weighted by the heat that each mode carries, and that of the free path needn't be the product of the other two. These medians follow whichever modes still carry the heat, so more scattering can raise them.", "Branches are counted from the lowest at each wavevector.", "The phonons' mesh has 1,210 wavevectors, and a listed mode's share of the heat is that of all its equivalent wavevectors together. The modes nearest Γ also stand for the longer waves that the mesh misses, so their shares, and those of the lowest frequencies, depend on the mesh. The four-phonon rates are sampled at random, so the lifetime and share of a mode that is scattered mostly that way can be far off.", "Tunnelling between branches is in the conductivity, and is left out of the shares of the heat and of the medians.", "An element's sites are numbered in the order in which the structure lists them.", "The heat capacity and the diffusivity too are the vibrations' alone.", "The supercells' electrons are smeared by 0.2 eV, which weakens any anomaly that comes from the Fermi surface.", "Wavevectors q are in the reciprocal axes of the conventional cell.", "The values leave out spin–orbit coupling.", "The remaining notes are on the crystal's structure and ground state.", "r²SCAN+rVV10 puts Cu's and Ag's filled d levels too high, so such a compound's gap is typically 0.6 to 1.1 eV too narrow, and can close."], "caution": "Some of these results are doubtful; see the notes after them.", "structure": {"cell": {"a": 6.293, "c": 12.62}, "sites": [["Cu", "2a", 0, 0, 0], ["Au", "2c", 0, 0.5, 0.25], ["In", "2b", 0, 0, 0.5], ["In", "2d", 0, 0.5, 0.75], ["Te", "8g", 0.2267, 0.2386, 0.1202]], "relaxed_in": "r²SCAN+rVV10", "starting_structure": "a calculated one from the Open Quantum Materials Database"}, "values": {"conductivity_W_per_m_K": 0.99, "conductivity_by_axis_W_per_m_K": {"a": 1.1, "b": 1.1, "c": 0.83}, "isotopically_pure_conductivity_W_per_m_K": 0.99, "conductivity_in_100_nm_grains_W_per_m_K": 0.66, "conductivity_by_axis_within_one_100_nm_grain_W_per_m_K": {"a": 0.73, "b": 0.73, "c": 0.53}, "frequency_below_which_heat_is_carried_in_100_nm_grains_cm-1": {"50%": 39, "90%": 71}, "percent_of_heat_by_the_lowest_three_branches_in_100_nm_grains": 39, "lattice_thermal_diffusivity_mm2_per_s": 0.76, "isochoric_heat_capacity_MJ_per_m3_K": 1.29, "heat_carriers": {"median_free_path_nm": 23, "median_speed_km_per_s": 1.4, "median_lifetime_ps": 19, "percent_of_heat_capacity_that_carries_half_the_heat": 0.53}, "frequency_below_which_heat_is_carried_cm-1": {"50%": 19, "90%": 65}, "percent_of_heat_by_frequency_cm-1": {"0 to 10": 27, "10 to 20": 25, "20 to 30": 7, "30 to 40": 9, "40 to 50": 13, "50 to 60": 6, "60 to 70": 6, "70 to 80": 5, "over 80": 4}, "percent_of_heat_by_branch": {"1": 29, "2": 23, "3": 7, "4": 6, "5": 5, "6": 8, "7 to 24": 22}, "modes_that_carry_the_most_heat": [{"branch": 2, "at": "q = (1/11, 0, 0)", "equivalent_wavevectors": 4, "frequency_cm-1": 9, "speed_km_per_s": 1.8, "lifetime_ps": 190, "percent_of_heat": 6.8}, {"branch": 1, "at": "q = (1/11, 0, 0)", "equivalent_wavevectors": 4, "frequency_cm-1": 9, "speed_km_per_s": 1.8, "lifetime_ps": 200, "percent_of_heat": 6.7}, {"branch": 1, "at": "q = (1/11, 0, 1/5)", "equivalent_wavevectors": 8, "frequency_cm-1": 9, "speed_km_per_s": 1.2, "lifetime_ps": 180, "percent_of_heat": 5.2}, {"branch": 1, "at": "q = (1/11, 1/11, 0)", "equivalent_wavevectors": 4, "frequency_cm-1": 8, "speed_km_per_s": 1.2, "lifetime_ps": 230, "percent_of_heat": 3.1}, {"branch": 2, "at": "q = (1/11, 0, 1/5)", "equivalent_wavevectors": 8, "frequency_cm-1": 13, "speed_km_per_s": 1.7, "lifetime_ps": 50, "percent_of_heat": 2.8}, {"branch": 3, "at": "q = (0, 0, 1/5)", "equivalent_wavevectors": 2, "frequency_cm-1": 17, "speed_km_per_s": 3.1, "lifetime_ps": 42, "percent_of_heat": 2.4}, {"branch": 1, "at": "q = (1/11, 1/11, 1/5)", "equivalent_wavevectors": 8, "frequency_cm-1": 12, "speed_km_per_s": 1.3, "lifetime_ps": 86, "percent_of_heat": 2.4}, {"branch": 2, "at": "q = (0, 0, 1/5)", "equivalent_wavevectors": 2, "frequency_cm-1": 10, "speed_km_per_s": 1.7, "lifetime_ps": 130, "percent_of_heat": 2.4}], "heat_capacity_weighted_anharmonic_linewidth_percent_of_frequency": 5.1, "cubic_forces_at_classical_thermal_displacements_percent_of_harmonic": 23, "four_phonon_percent_of_heat_carrying_phonons_scattering": 31, "tunnelling_percent_of_conductivity": 10}, "ground_state": {"method": "r²SCAN+rVV10", "program": "dft", "energy_above_hull_meV_per_atom": 25, "magnetic_order": "none"}, "notes_on_the_results": {"notes": ["In r²SCAN+rVV10 the crystal has no gap, or one of under 0.1 eV. Heat that electrons carry, which is most of a good metal's, is left out, and so is their scattering of phonons. In our test, InAs, InSb and black phosphorus, whose calculated gaps are under 0.1 eV, came within 13% of their measured conductivities. Cu, TiC and θ-TaN came within 15% of the lattice's part in published calculations that have that scattering, but W was 4 times as high. Al was about 2 to 3.5 times as high as published even without it. TiN, HfN, TaC and NbC, which were checked for their high values, were 4 to 9 times as high as published lattice parts.", "The conductivity would be 50% higher without four-phonon scattering, and unchanged in the relaxation-time approximation.", "Our own correction for the longest sound waves, which phono3py's mesh samples poorly, gives 14% of the conductivity.", "The grains' walls are taken to scatter every phonon. The conductivity in grains includes 0.10 W/(m K) of tunnelling, which was calculated again with the walls' scattering added to the modes' widths. The values by axis within one grain include tunnelling.", "Tunnelling isn't calculated again for the mean values without four-phonon scattering and with one isotope of each element, but is held at 0.10 W/(m K).", "By the fitted force constants, the lowest optical mode at Γ is 29 cm⁻¹, moving the atoms mostly perpendicular to c, with 49% of its kinetic energy on Au, 31% on Te and 13% on In (13% on In1); and the lowest mode of the waves that double the cell, at the zone-boundary point q = (0, 0, 1), is 22 cm⁻¹, moving the atoms mostly perpendicular to c, with 69% of its kinetic energy on Au and 25% on Te. Under 40 cm⁻¹ the fit can be off by tens of cm⁻¹, and can hide a weak instability. A mode can be low because its atoms are heavy, so these shares needn't show which atom is held most loosely.", "At 300 K its phonons are strongly damped. Heat then also shifts their frequencies, which is left out, and can change the value by a third or more.", "A separate calculation of its harmonic spectrum, by frozen waves, found no imaginary mode at its own wavevectors."]}, "run_times": {"this_property": ["Drawing of randomly displaced supercells: 1 s on 4 vCPUs (AMD EPYC).", "r²SCAN+rVV10 single point, 182 runs: from 12 s (24 atoms, 32 k-points) to 89 s (40 atoms, 3×3×3 k-mesh) on 16 vCPUs, summing to 89 min.", "phono3py and FourPhonon, phonon Boltzmann transport with three-phonon scattering and randomly sampled four-phonon processes, after a fit of force constants to given forces (8 atoms, 1,210 three-phonon q-points): 3.6 min on 16 vCPUs (Intel Xeon).", "Together these used 25 vCPU-hours."]}}